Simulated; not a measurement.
{"formula": "Fe3RuIr12", "space_group": "P4/mmm", "property": "relaxed structure and formation energy", "method": {"name": "r²SCAN", "program": "dft", "known_error": "On magnetic metals in our tests, it missed measured formation enthalpies by 0.08 eV per atom and volumes by 2% on average. Its competing phases and elements may have used any of our builds. Put on one zero, their energies agreed within 0.13 meV per atom in nine of ten, but about one magnetic run in fifty ended in another state."}, "notes": ["A learned potential took the relaxation's first steps, and DFT finished it. No distortion of lower symmetry was looked for, except any that an order of spins or orbitals brings, so the crystal may be unstable against one.", "The values with spin–orbit coupling rest on a further run, with no atom moved and the spins started along c. All the others leave it out.", "The hull is built from a list of measured and predicted phases of these elements, in the same method. Most of those were relaxed by a learned potential and then loosely by DFT, which in a few left the potential's cell as it was.", "In our tests the cohesive energies of 22 transition metals missed by 0.4 eV per atom on average, and a compound carries its elements' errors in proportion.", "The states at the Fermi level are averaged over about 0.1 eV.", "A label such as Fe1 counts that element's sites, in the structure's order.", "The formation energy is relative to ferromagnetic bcc Fe, hcp Ru and fcc Ir.", "Our list of phases has no other structure of this formula, so none was compared.", "r²SCAN puts the magnetic metals Cr, Fe and Co too low in energy beside many of their compounds, so one that has been made can seem unstable, most of all where that element is among its competing phases. In our tests, the formation energies of CoSb, Co₂P, Zr₂Co, HfCo₂, FeGe, FeSi and Cr₃Si lay about 0.1 to 0.2 eV per atom above measured ones, but those of Pt's alloys with Cr or Fe (CrPt₃, FePt, FePt₃ and Fe₃Pt) lay about as far below.", "r²SCAN can give a metal moments that are too large, or that the real one lacks, and can choose the wrong order."], "caution": "Some of these results are doubtful; see the notes after them.", "values": {"formation_energy_eV_per_atom": -0.084, "energy_above_hull_meV_per_atom": 13, "cohesive_energy_eV_per_atom": 6.69, "band_gap_eV": 0.0, "states_at_fermi_level_per_eV_per_atom": 0.8, "unenhanced_sommerfeld_coefficient_mJ_per_K2_per_mol_of_atoms": 1.89, "density_g_per_cm3": 19.29, "volume_Å3_per_atom": 13.86, "magnetic_order": "antiferromagnetic", "kind_of_order_is_decided_in_this_method": true, "net_moment_μB_per_formula_unit": 0.0, "formation_energy_with_spin_orbit_eV_per_atom": -0.089, "band_gap_with_spin_orbit_eV": 0.0, "states_at_fermi_level_with_spin_orbit_per_eV_per_atom": 0.84, "dimensions_of_bonding": 3, "is_polar": false, "nearest_neighbours_Å": {"Fe–Ir": 2.66, "Ir–Ir": 2.69, "Ru–Ir": 2.69}, "neighbours": {"Fe1 and Fe2": "12 Ir at 2.66 to 2.74 Å [cuboctahedron]", "Ru": "12 Ir at 2.69 Å [cuboctahedron]", "Ir1, Ir3 and Ir4": "4 Fe at 2.66 to 2.70 Å and 8 Ir at 2.69 to 2.71 Å [cuboctahedron]", "Ir2": "8 Ir at 2.69 Å and 4 Ru at 2.69 Å [cuboctahedron]", "Ir5": "2 Ru at 2.69 Å, 8 Ir (6 at 2.69 and 2 at 2.71 Å) and 2 Fe at 2.74 Å [cuboctahedron]"}, "shortest_distances_of_other_pairs_Å": {"Fe–Fe": 3.77, "Ru–Ru": 3.81, "Fe–Ru": 3.87}, "lowest_mixture_of_other_formulas": [{"formula": "RuIr5", "space_group": "Cmmm", "share_of_atoms": 0.375, "formation_energy_eV_per_atom": -0.038, "structure_is_from": "Alexandria"}, {"formula": "FeIr7", "space_group": "Fm-3m", "share_of_atoms": 0.333, "formation_energy_eV_per_atom": -0.071, "structure_is_from": "Alexandria"}, {"formula": "FeIr", "space_group": "Pm-3m", "share_of_atoms": 0.292, "formation_energy_eV_per_atom": -0.2, "structure_is_by_analogy": true}], "energy_above_that_mixture_meV_per_atom": 13}, "structure": {"cell": {"a": 3.808, "c": 15.291}, "sites": [["Fe", "1a", 0, 0, 0], ["Fe", "2g", 0, 0, 0.2466], ["Ru", "1b", 0, 0, 0.5], ["Ir", "1c", 0.5, 0.5, 0], ["Ir", "1d", 0.5, 0.5, 0.5], ["Ir", "2h", 0.5, 0.5, 0.25], ["Ir", "4i", 0, 0.5, 0.1249], ["Ir", "4i", 0, 0.5, 0.3757]], "relaxed_in": "r²SCAN", "before_relaxation": {"source": "a calculated one from the Alexandria database", "space_group": "P4/mmm", "cell": {"a": 3.832, "c": 15.329}, "sites": [["Fe", "1a", 0, 0, 0], ["Fe", "2g", 0, 0, 0.2458], ["Ru", "1b", 0, 0, 0.5], ["Ir", "1c", 0.5, 0.5, 0], ["Ir", "1d", 0.5, 0.5, 0.5], ["Ir", "2h", 0.5, 0.5, 0.2495], ["Ir", "4i", 0, 0.5, 0.1246], ["Ir", "4i", 0, 0.5, 0.3744]]}}, "notes_on_the_results": {"notes": ["In its magnetic order, a distortion strains the crystal by up to 0.2%, which is averaged out in the structure that is given."]}, "run_times": {"relaxation_and_ground_state": ["The learned potential PET-OMat, first guess at the structure, which DFT may not use (16 atoms): 10 s on 4 vCPUs (AMD EPYC).", "r²SCAN single point, 5 runs (16 atoms): from 25 s (200 k-points, light settings) to 76 s (200 k-points, spin-polarised, light settings) on 4 vCPUs (Intel Xeon), summing to 4.2 min.", "r²SCAN single point, 14 runs (spin-polarised): from 21 s (16 atoms, 256 k-points, light settings) to 3.1 min (32 atoms, 352 k-points) on 16 vCPUs, summing to 12 min.", "r²SCAN relaxation, 3 runs (spin-polarised): from 28 s (16 atoms, 196 k-points, 5 steps) to 3.5 min (32 atoms, 352 k-points, 3 steps) on 16 vCPUs (Intel Xeon), summing to 5.7 min.", "r²SCAN single point with band energies (32 atoms, 352 k-points, bands at 122 k-points, spin-polarised): 3.5 min on 16 vCPUs (Intel Xeon).", "r²SCAN single point with density of states (32 atoms, 50 k-points, 400-point k-mesh for the density of states, spin-polarised): 49 s on 16 vCPUs (AMD EPYC).", "r²SCAN+SOC single point with density of states (32 atoms, 50 k-points, 400-point k-mesh for the density of states): 4.6 min on 16 vCPUs (Intel Xeon).", "Together these used 7.5 vCPU-hours."]}}